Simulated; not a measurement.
{"formula": "C12H15N2O4Re", "space_group": "P-1", "property": "relaxed structure and formation energy", "method": {"name": "r²SCAN+rVV10", "program": "dft", "known_error": "On molecular and organic crystals with hydrogen in our tests, none with a Hubbard U, it put 14 formation energies 0.1 eV per atom below their measured enthalpies, and made volumes 5% too small, on average. Its competing phases and elements may have used any of our builds. Put on one zero, their energies agreed within 0.13 meV per atom in nine of ten, but about one magnetic run in fifty ended in another state."}, "notes": ["The values with spin–orbit coupling rest on a further run, with no atom moved. All the others leave it out.", "The hull is built from a list of measured and predicted phases of these elements, in the same method. Most of those were relaxed by a learned potential and then loosely by DFT, which in a few left the potential's cell as it was.", "In our tests the cohesive energies of 22 transition metals missed by 0.4 eV per atom on average, and a compound carries its elements' errors in proportion.", "The formation energy leaves out zero-point energy, which matters with so much hydrogen.", "The cohesive energy is relative to free atoms, and not to free molecules.", "An organic compound can lie far above the hull and still keep, since its bonds change only over high barriers.", "The groups are judged by their atoms' distances, and leave out bonds to metals.", "A label such as N1 counts that element's sites, in the structure's order.", "The formation energy is relative to N₂ molecules, H₂ molecules, hcp Re, graphite and O₂ molecules.", "Our list of phases has no other structure of this formula, so none was compared.", "In a crystal of molecules, the gap in r²SCAN+rVV10 was typically 35 to 45% narrower than by G₀W₀ in our tests."], "values": {"formation_energy_eV_per_atom": -0.328, "energy_above_hull_meV_per_atom": 152, "cohesive_energy_eV_per_atom": 4.93, "band_gap_eV": 3.97, "gap_is_direct": true, "least_direct_gap_eV": 3.97, "density_g_per_cm3": 2.24, "volume_Å3_per_atom": 9.55, "magnetic_order": "none", "formation_energy_with_spin_orbit_eV_per_atom": -0.326, "band_gap_with_spin_orbit_eV": 3.95, "least_direct_gap_with_spin_orbit_eV": 3.95, "covalent_groups_of_non_metals_per_formula_unit": {"C12H15N2": 1}, "dimensions_of_bonding": 0, "is_polar": false, "nearest_neighbours_Å": {"H–C": 1.08, "N–C": 1.34, "C–C": 1.36, "Re–O": 1.72}, "neighbours": {"N1 and N2": "3 C at 1.34 to 1.47 Å", "H1, H2, H3, H4, H5, H6, H7, H8, H9, H10, H11, H12, H13, H14 and H15": "1 C at 1.08 to 1.09 Å", "Re": "4 O (1 at 1.72, 2 at 1.73 and 1 at 1.74 Å) [ReO₄ tetrahedron]", "C1, C3, C4, C11 and C12": "1 H at 1.08 to 1.09 Å and 2 C at 1.39 Å (C–C–C 120 to 121°)", "C2": "3 C (2 at 1.39 and 1 at 1.51 Å)", "C5": "3 H at 1.09 Å and 1 C at 1.47 Å", "C6": "2 H at 1.09 Å (109° apart), 1 N at 1.47 Å and 1 C at 1.51 Å (N–C–C 113°)", "C7": "2 N at 1.34 and 1.35 Å and 1 C at 1.47 Å", "C8": "3 H (1 at 1.08 and 2 at 1.09 Å) and 1 N at 1.45 Å", "C9 and C10": "1 H at 1.08 Å, 1 C at 1.36 Å and 1 N at 1.38 Å (C–C–N 107°)", "O1, O2, O3 and O4": "1 Re at 1.72 to 1.74 Å"}, "lowest_mixture_of_other_formulas": [{"formula": "NH3·H2O", "space_group": "Pbca", "share_of_atoms": 0.412, "formation_energy_eV_per_atom": -0.675}, {"formula": "C", "share_of_atoms": 0.331}, {"formula": "H2O", "space_group": "R-3", "share_of_atoms": 0.176, "formation_energy_eV_per_atom": -1.067, "structure_is_from": "the Materials Project"}, {"formula": "Re2C", "space_group": "P6_3/mmc", "share_of_atoms": 0.044, "formation_energy_eV_per_atom": -0.104, "structure_is_from": "the Materials Project"}, {"formula": "CH4", "space_group": "I-43m", "share_of_atoms": 0.037, "formation_energy_eV_per_atom": -0.258, "structure_is_from": "the Materials Project"}], "energy_above_that_mixture_meV_per_atom": 152}, "structure": {"cell": {"a": 7.84, "b": 9.369, "c": 10.491, "alpha": 65.25, "beta": 78.56, "gamma": 68.27}, "sites": [["N", "2i", 0.2166, 0.3948, 0.1999], ["N", "2i", 0.2274, 0.6399, 0.0653], ["H", "2i", 0.0155, 0.6629, 0.3292], ["H", "2i", 0.0947, 0.8896, 0.9533], ["H", "2i", 0.1302, 0.011, 0.2797], ["H", "2i", 0.1313, 0.5724, 0.5978], ["H", "2i", 0.1647, 0.0496, 0.6707], ["H", "2i", 0.1939, 0.4811, 0.4182], ["H", "2i", 0.2273, 0.259, 0.4154], ["H", "2i", 0.2447, 0.6653, 0.3128], ["H", "2i", 0.209, 0.8483, 0.1011], ["H", "2i", 0.2687, 0.2918, 0.0427], ["H", "2i", 0.286, 0.6064, 0.8685], ["H", "2i", 0.3108, 0.1417, 0.3073], ["H", "2i", 0.3404, 0.8286, 0.9482], ["H", "2i", 0.4253, 0.631, 0.5497], ["H", "2i", 0.4406, 0.8732, 0.5815], ["Re", "2i", 0.3772, 0.1928, 0.7853], ["C", "2i", 0.0075, 0.0893, 0.3163], ["C", "2i", 0.0186, 0.2214, 0.3395], ["C", "2i", 0.1385, 0.677, 0.614], ["C", "2i", 0.1576, 0.9441, 0.6561], ["C", "2i", 0.1608, 0.591, 0.3216], ["C", "2i", 0.2015, 0.2473, 0.3224], ["C", "2i", 0.201, 0.5432, 0.1991], ["C", "2i", 0.2169, 0.8129, 0.0134], ["C", "2i", 0.2519, 0.3987, 0.0647], ["C", "2i", 0.2593, 0.5525, 0.9803], ["C", "2i", 0.3038, 0.7098, 0.5867], ["C", "2i", 0.3129, 0.8449, 0.6062], ["O", "2i", 0.1853, 0.1831, 0.8982], ["O", "2i", 0.313, 0.2606, 0.6149], ["O", "2i", 0.4646, 0.3309, 0.7964], ["O", "2i", 0.4578, 1.0019, 0.1701]], "relaxed_in": "r²SCAN+rVV10", "before_relaxation": {"source": "a measured one from the Crystallography Open Database", "space_group": "P-1", "cell": {"a": 8.008, "b": 9.478, "c": 10.697, "alpha": 65.57, "beta": 77.08, "gamma": 68.51}, "sites": [["N", "2i", 0.2142, 0.3923, 0.2026], ["N", "2i", 0.2306, 0.6306, 0.0653], ["H", "2i", 0.0403, 0.653, 0.3245], ["H", "2i", 0.1085, 0.8723, 0.9766], ["H", "2i", 0.1222, 0.0219, 0.2842], ["H", "2i", 0.1394, 0.5912, 0.5994], ["H", "2i", 0.1474, 0.0388, 0.6758], ["H", "2i", 0.1984, 0.4955, 0.4002], ["H", "2i", 0.2057, 0.2667, 0.4092], ["H", "2i", 0.2418, 0.6607, 0.3007], ["H", "2i", 0.244, 0.8284, 0.0863], ["H", "2i", 0.2629, 0.3036, 0.0431], ["H", "2i", 0.282, 0.5763, 0.8872], ["H", "2i", 0.2955, 0.1518, 0.3212], ["H", "2i", 0.3214, 0.8192, 0.9374], ["H", "2i", 0.4085, 0.6508, 0.5617], ["H", "2i", 0.4108, 0.8782, 0.5952], ["Re", "2i", 0.3692, 0.1968, 0.7768], ["C", "2i", 0.015, 0.0877, 0.3169], ["C", "2i", 0.0187, 0.2192, 0.3411], ["C", "2i", 0.1405, 0.683, 0.6144], ["C", "2i", 0.1454, 0.9482, 0.6596], ["C", "2i", 0.168, 0.5915, 0.3157], ["C", "2i", 0.1956, 0.2495, 0.3263], ["C", "2i", 0.2034, 0.539, 0.1976], ["C", "2i", 0.2257, 0.8019, 0.012], ["C", "2i", 0.2491, 0.392, 0.0692], ["C", "2i", 0.2593, 0.5401, 0.9847], ["C", "2i", 0.3002, 0.7183, 0.5917], ["C", "2i", 0.3019, 0.8522, 0.6128], ["O", "2i", 0.1864, 0.1828, 0.8962], ["O", "2i", 0.2984, 0.2723, 0.6138], ["O", "2i", 0.4628, 0.3267, 0.7893], ["O", "2i", 0.4744, 0.9933, 0.1921]]}}, "measured": ["Measured at 123 K: a = 8.008 Å, b = 9.478 Å, c = 10.697 Å, α = 65.57°, β = 77.08° and γ = 68.51° (Reich et al., Dalton transactions, 2015; COD 7034691). The relaxed volume is 5.3% smaller. In the measured cell, the relaxed fractional coordinates put every atom but H within 0.27 Å of its measured place, and every H within 0.33 Å. A measured place of H is often rough, above all where it was found with X-rays, which hardly see H and put it too near the atom that it is bonded to."], "notes_on_the_results": {"notes": ["DFT reaches this structure both by itself and after a learned potential has taken the relaxation's first steps. No distortion of lower symmetry was looked for, except any that an order of spins or orbitals brings, so the crystal may be unstable against one.", "Its volume ends 5% smaller than in the measured structure from which it began. The calculation leaves out thermal and zero-point expansion.", "The strongest bonds, judged by their lengths, form separate C₁₂H₁₅N₂ and ReO₄ groups, and the shortest contact between those is H–O at 2.22 Å. Between atoms other than H it is C–O at 3.04 Å.", "No moments survive from a start with parallel spins.", "The band gap is direct, at the zone-boundary point k = (0, 0.5, 0). Here k is in the reciprocal axes of the conventional cell."]}, "run_times": {"relaxation_and_ground_state": ["The learned potential PET-MAD, first guess at the structure, which DFT may not use (68 atoms): 63 s on 4 vCPUs (AMD EPYC).", "r²SCAN+rVV10 single point, 3 runs (68 atoms): from 8 s (12 k-points) to 26 s (18 k-points, spin-polarised) on 16 vCPUs, summing to 58 s.", "r²SCAN+rVV10 relaxation, 4 runs (68 atoms): from 12 s (12 k-points, 6 steps) to 68 s (18 k-points, 14 steps) on 16 vCPUs, summing to 1.9 min.", "r²SCAN+rVV10 single point with band energies, 3 runs (68 atoms, 18 k-points): from 10 s (bands at 15 k-points) to 29 s (bands at 93 k-points) on 16 vCPUs (AMD EPYC), summing to 53 s.", "r²SCAN+rVV10+SOC single point with band energies (68 atoms, 12 k-points, bands at 13 k-points): 16 s on 16 vCPUs (AMD EPYC).", "Together these used 69 vCPU-minutes."]}}